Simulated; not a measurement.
{"formula": "Sr6AlMo3O14", "space_group": "C2", "property": "relaxed structure and formation energy", "method": {"name": "r²SCAN+U (U = 2.7 eV on Mo)", "program": "dft", "known_error": "On oxides and halides with a U in our tests, it missed measured formation enthalpies by 0.03 eV per atom and volumes by 1% on average. Its competing phases and elements may have used one too. Put on one zero, their energies agreed within 0.13 meV per atom in nine of ten, but about one magnetic run in fifty ended in another state."}, "notes": ["A learned potential took the relaxation's first steps, and DFT finished it. No distortion of lower symmetry was looked for, except any that an order of spins or orbitals brings, so the crystal may be unstable against one.", "The hull is built from a list of measured and predicted phases of these elements, in the same method. Most of those were relaxed by a learned potential and then loosely by DFT, which in a few left the potential's cell as it was.", "The energies of the metals with a U, and of O₂, F₂ and Cl₂, each have a shift that is fitted to measured formation enthalpies.", "A label such as Sr1 counts that element's sites, in the structure's order.", "The formation energy is relative to fcc Sr (ferromagnetic in r²SCAN, unlike the real metal; the moments lower that metal by about 8 meV per Sr atom), fcc Al, Mo's fitted energy and O₂'s fitted energy.", "The gap in r²SCAN+U may be too narrow, but a U on Mo or W can also open a gap in a crystal that is really a metal.", "r²SCAN+U can choose the wrong magnetic order, or give one to a crystal that really has none.", "With a U, an order of the d orbitals can distort a crystal far more than it really does."], "caution": "Some of these results are doubtful; see the notes after them.", "values": {"formation_energy_eV_per_atom": -2.854, "energy_above_hull_meV_per_atom": 4, "band_gap_eV": 1.17, "density_g_per_cm3": 5.57, "volume_Å3_per_atom": 13.23, "magnetic_order": "antiferromagnetic", "kind_of_order_is_decided_in_this_method": true, "net_moment_μB_per_formula_unit": 0.0, "dimensions_of_bonding": 3, "is_polar": true, "nearest_neighbours_Å": {"Al–O": 1.9, "Mo–O": 1.9, "Sr–O": 2.41}, "neighbours": {"Sr1 and Sr4": "9 O at 2.45 to 2.79 Å", "Sr2 and Sr5": "12 O at 2.65 to 3.08 Å [SrO₁₂ cuboctahedron]", "Sr3 and Sr6": "9 O at 2.41 to 3.00 Å", "Al": "6 O at 1.90 to 1.96 Å [AlO₆ octahedron]", "Mo1 and Mo2": "6 O at 1.90 to 2.08 Å [MoO₆ octahedron]", "Mo3": "6 O at 2.03 to 2.10 Å [MoO₆ octahedron]", "O1": "1 Al at 1.90 Å and 5 Sr (1 at 2.41 and 4 at 2.79 Å)", "O2, O9 and O10": "1 Al at 1.91 to 1.96 Å, 1 Mo at 1.99 to 2.02 Å (Al–O–Mo 177 to 180°) and 4 Sr at 2.62 to 2.78 Å", "O3 and O6": "1 Mo at 1.93 to 2.08 Å and 5 Sr at 2.50 to 2.79 Å", "O4 and O8": "2 Mo at 1.90 to 2.10 Å (163 to 180° apart) and 4 Sr at 2.60 to 3.08 Å", "O5": "1 Mo at 2.08 Å and 5 Sr (1 at 2.45, 2 at 2.78 and 2 at 2.79 Å)", "O7": "2 Mo at 1.97 and 2.03 Å (163° apart) and 4 Sr (2 at 2.52 to 2.65 and 2 at 3.00 to 3.06 Å)"}, "shortest_distances_of_other_pairs_Å": {"Sr–Al": 3.26, "Sr–Mo": 3.28, "Sr–Sr": 3.61, "Al–Mo": 3.9, "Mo–Mo": 3.9}, "lowest_mixture_of_other_formulas": [{"formula": "Sr4Mo3O10", "space_group": "Pbca", "share_of_atoms": 0.472, "formation_energy_eV_per_atom": -2.695, "structure_is_by_analogy": true}, {"formula": "Sr4AlMoO8", "space_group": "Cmmm", "share_of_atoms": 0.389, "formation_energy_eV_per_atom": -3.014, "structure_is_by_analogy": true}, {"formula": "Sr2AlMoO6", "space_group": "Fm-3m", "share_of_atoms": 0.139, "formation_energy_eV_per_atom": -2.974, "structure_is_from": "Alexandria"}], "energy_above_that_mixture_meV_per_atom": 4}, "structure": {"cell": {"a": 5.559, "b": 20.547, "c": 5.56, "beta": 90.8}, "sites": [["Sr", "2a", 0, 0, 0], ["Sr", "2a", 0, 0.176, 0], ["Sr", "2a", 0, 0.3741, 0], ["Sr", "2b", 0, 0.5006, 0.5], ["Sr", "2b", 0, 0.6764, 0.5], ["Sr", "2b", 0, 0.8695, 0.5], ["Al", "2a", 0, 0.5836, 0], ["Mo", "2a", 0, 0.7769, 0], ["Mo", "2b", 0, 0.0853, 0.5], ["Mo", "2b", 0, 0.2803, 0.5], ["O", "2a", 0, 0.4913, 0], ["O", "2a", 0, 0.6787, 0], ["O", "2a", 0, 0.8782, 0], ["O", "2b", 0, 0.1782, 0.5], ["O", "2b", 0, 0.3815, 0.5], ["O", "2b", 0, 0.9912, 0.5], ["O", "4c", 0.2082, 0.7772, 0.7164], ["O", "4c", 0.2235, 0.2784, 0.795], ["O", "4c", 0.2431, 0.5865, 0.2461], ["O", "4c", 0.2489, 0.586, 0.7561]], "relaxed_in": "r²SCAN+U (U = 2.7 eV on Mo)", "before_relaxation": {"source": "a guess, made by putting other elements into another crystal's structure, and relaxing or resizing it with learned potentials", "space_group": "Amm2", "cell": {"a": 5.514, "b": 5.517, "c": 20.475}, "sites": [["Sr", "2a", 0, 0, 0], ["Sr", "2a", 0, 0, 0.1792], ["Sr", "2a", 0, 0, 0.3734], ["Sr", "2b", 0.5, 0, 0.5004], ["Sr", "2b", 0.5, 0, 0.679], ["Sr", "2b", 0.5, 0, 0.8701], ["Al", "2a", 0, 0, 0.5849], ["Mo", "2a", 0, 0, 0.7786], ["Mo", "2b", 0.5, 0, 0.0872], ["Mo", "2b", 0.5, 0, 0.2802], ["O", "2a", 0, 0, 0.4923], ["O", "2a", 0, 0, 0.6795], ["O", "2a", 0, 0, 0.88], ["O", "2b", 0.5, 0, 0.1818], ["O", "2b", 0.5, 0, 0.3807], ["O", "2b", 0.5, 0, 0.9901], ["O", "8f", 0.2465, 0.2465, 0.5878], ["O", "8f", 0.249, 0.2491, 0.7796]]}}, "notes_on_the_results": {"notes": ["The crystal's relaxation began in space group Amm2 with 24 atoms in the primitive cell, and didn't keep that symmetry.", "Through its 9 to 12 O, each Sr shares faces with 5 to 6 Sr, 0 to 2 Al and 2 to 6 Mo, edges with 0 to 4 Sr, and corners with 8 to 12 Sr, 0 to 1 Al and 0 to 1 Mo. Through its 6 O, Al shares faces with 8 Sr, and corners with 1 Sr and 5 Mo. Through its 6 O, Mo1 shares faces with 8 Sr, and corners with 1 Sr, 1 Al and 4 Mo (Mo–O–Mo 163°). Through its 6 O, Mo2 shares faces with 8 Sr, and corners with 1 Sr, 4 Al and 1 Mo (Mo–O–Mo 180°). Through its 6 O, Mo3 shares faces with 8 Sr, and corners with 1 Sr and 5 Mo (Mo–O–Mo 163 to 180°).", "No other structure of this formula was found to lie lower.", "Occupations of the d shells' natural orbitals, out of 1 for each spin, with U = 2.7 eV on Mo: Mo1, majority 0.97, 0.43, 0.41, 0.38, 0.36 and minority 0.37, 0.36, 0.31, 0.27 × 2; Mo2, majority 0.98, 0.41, 0.40 × 2, 0.37 and minority 0.37, 0.36, 0.30, 0.29, 0.26; Mo3, majority 0.93, 0.91, 0.90, 0.32, 0.31 and minority 0.29, 0.28, 0.18, 0.16, 0.15.", "The electrons with a U may settle in several states, and this is the lowest that a search found in this cell. The orbitals with a U have less symmetry than the starting structure, and the atoms were free to follow.", "Whether the band gap is direct is left open, since the calculated cell, of 48 atoms, is nearly 4 copies of a smaller one, whose bands it folds together."]}, "run_times": {"relaxation_and_ground_state": ["The learned potential PET-MAD, first guess at the structure, which DFT may not use (24 atoms): 13 s on 4 vCPUs (AMD EPYC).", "r²SCAN+U single point, 3 runs (24 atoms, 36 k-points, spin-polarised): 93 s to 1.8 min each on 4 vCPUs (AMD EPYC), summing to 5.0 min.", "r²SCAN+U single point, 11 runs (spin-polarised, light settings): from 73 s (48 atoms, 60 k-points) to 4.5 min (48 atoms, 48 k-points) on 16 vCPUs (AMD EPYC), summing to 31 min.", "r²SCAN+U search for the lowest filling of the orbitals, 2 runs (24 atoms, spin-polarised, light settings): 6.1 min (9 k-points) and 12 min (15 k-points) on 4 vCPUs (AMD EPYC).", "r²SCAN+U search for the lowest filling of the orbitals (48 atoms, 6 k-points, spin-polarised, light settings): 22 s on 16 vCPUs (AMD EPYC).", "r²SCAN+U single point, 3 runs (24 atoms): from 31 s (120 k-points, light settings) to 2.0 min (36 k-points, spin-polarised) on 4 vCPUs (AMD EPYC), summing to 3.4 min.", "r²SCAN+U single point, 48 runs: from 17 s (24 atoms, 72 k-points, light settings) to 4.4 min (48 atoms, 72 k-points, spin-polarised) on 16 vCPUs (AMD EPYC), summing to 53 min.", "r²SCAN+U relaxation, 13 runs (spin-polarised): from 73 s (24 atoms, 140 k-points, 2 steps) to 14 min (48 atoms, 36 k-points, 17 steps) on 16 vCPUs (AMD EPYC), summing to 56 min.", "r²SCAN+U relaxation (48 atoms, 40 k-points, spin-polarised, 9 steps): 21 min on 16 vCPUs (AMD EPYC).", "r²SCAN+U single point with band energies, 2 runs (48 atoms, 96 k-points, spin-polarised): 6.3 min (bands at 81 k-points) and 6.4 min (bands at 37 k-points) on 16 vCPUs (AMD EPYC).", "Together these used 48 vCPU-hours."]}}